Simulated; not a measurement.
{"defect": "Ga in place of Hf", "place": "1.9 Å into the amorphous HfO₂ from interface 1, amorphous In₃GaZn₂O₈ under amorphous HfO₂", "stack": "amorphous HfO₂ on amorphous In₃GaZn₂O₈", "series": ["Ga on the Hf site of amorphous HfO₂ in a stack of amorphous HfO₂ on amorphous In₃GaZn₂O₈, by its depth at interface 1, amorphous In₃GaZn₂O₈ under amorphous HfO₂"], "model": "The clean cell has 260 atoms and is 11.0 × 11.0 Å in the plane. It repeats 14 Å of amorphous In₃GaZn₂O₈ and 12 Å of amorphous HfO₂, with no vacuum. The periodic stack has 14 Å of amorphous In₃GaZn₂O₈ and 12 Å of amorphous HfO₂, with two abrupt interfaces and no hydrogen. Both glasses were melted and quenched together, with walls to keep their cations from mixing, on the learned potential NEP89, and then annealed on the learned potential PET-MAD, while a restraint kept the layers from polarising along the normal. This one was chosen from 8 that r²SCAN relaxed, by their energies, gaps, built-in fields and odd coordinations. It was quenched as InGaZnO₄, and In then replaced half of the Ga, evenly in depth and on the sites with more neighbours. r²SCAN aged it by keeping whichever of 812 local disturbances lowered it, and relaxed its atoms and its period at a fixed area. The glass rearranged on that replacement, with atoms moving by up to 2.3 Å, so a site may have other neighbours than in the InGaZnO₄ stack. The disorder of so small a cell leaves a built-in field of about 0.4 V/nm in the amorphous In₃GaZn₂O₈, in r²SCAN. It is one model of many possible local structures.", "method": "Plane-wave PAW DFT in our DFT code, with waves that fade out about a cutoff of 510 eV and end at 561, the one k-point (¼, ¼, ¼) and 0.01 eV of Gaussian smearing. The meta-GGA r²SCAN and the screened hybrid HSE06 each relaxed all the atoms, at a fixed lattice. The learned potential PET-MAD, which knows no charge, relaxed 48 starts near this site and proposed 21 forms. Rough neutral single points, and then the relaxed states' orbitals, suggested which charges could be stable with the Fermi level between about -0.4 and 3.9 eV on HSE06's scale below. No charge past ±4 was tried, nor past ±2 in a cell that differs from the clean one only by an O atom or an added H. r²SCAN relaxed the likeliest forms, and some that were built by rule, with the charge +3, +2, +1, 0 or −1. In each charge that it held, it also relaxed any new form among the lowest two that another learned potential found from those forms and 32 or more distortions. That search had two rounds, whose starts and forms are counted together, repeats included. The second had more and other distortions, and handed up to twice as many forms to r²SCAN. HSE06 relaxed the lowest of them and further starts, with the charge +1, 0 or −1. Each charge's lowest state was then solved again, in every functional, with a free spin and a search for lower electronic states. A charge counts only if it stays at the defect. Its periodic images are removed by this study's own solution of Komsa and Pasquarello's model, with a Gaussian charge and a fitted dipole between layers of calculated permittivity, lined up at the far atoms. As a check, HSE06 relaxed each state again in a cell of twice the area, without that search. A layer's band edges are calculated apart, in the same functional on a k-mesh, and lined up by the potential at its inner atoms. They are the bulk material's, and lack a thin layer's confinement, though a monolayer's are those of the lone sheet. A crystal's have r²SCAN's shift from spin–orbit coupling, which nothing else has, and a glass's lie in the tails of its bands. No energy has vibrations or temperature.", "known_errors": "Against 10 measured levels of dangling bonds at Si and SiC under SiO₂, HSE06 was 0.58 eV off on average (28% of the gap). That failed our check, as it did no better between like cases than predicting no change. On Si its +1/0 levels were on average 0.31 eV too low (28%), and its 0/−1 levels 0.13 eV too high (12%). On SiC those of a C adatom over a second-layer C, which may not be the measured centre, were 2.01 eV too high (62%). Against 46 measured levels of main-group defects in bulk crystals, placed in the middle of such stacks' channels, HSE06 gave a value for 43, and was 0.13 eV off on average (7% of the gap). That missed our marks, but beat predicting no change between like cases. Against 24 measured levels of transition metals placed likewise, HSE06 was 0.18 eV off on average (13% of the gap). That passed our check. Against 9 measured levels in insulators, which are less surely assigned, HSE06 gave a value for 7, and was 0.54 eV off on average (8% of the insulator's calculated gap), mostly too low. That missed our marks, but beat predicting no change between like cases. Against 36 measured valence offsets at insulators, HSE06 was 0.73 eV off on average (36% of their size), mostly too low. That missed our marks, but beat predicting no change between like cases. HSE06's isotropic hyperfine couplings were a median of 22% from 9 measured ones. That missed our marks, but beat predicting no change between like cases. A 4×4 k-mesh moved r²SCAN's formation energies of seven defects by up to 0.03 eV (about 1%) in a stack on Si that is 12 Å wide, and a Si vacancy's by 0.18 eV (about 5%) in one of 11 Å. The search for forms had one round unless the method says two, and it can miss a lower one, above all in a glass. After one round, a harder search put some charge over 0.1 eV lower in r²SCAN in 18 of 70 random defects, by 0.55 eV on average (19% of those formation energies) and up to 1.3. After two, a third round did so in 8 of 50 others, by 0.47 eV on average (23% of those formation energies) and up to 1.0. A state with fewer than two unpaired electrons had our DFT code's light search for lower electronic states, and its standard one lowered none of 180 such states. In 139 defects, VASP's r²SCAN levels on the same structures differed by 0.02 eV on average (0.8% of the first layer's HSE06 gap).", "notes": ["In HSE06 these atoms have left their sites in the clean stack, by up to 2.5 Å: in charge +1, O242. The energies and levels of such a charge include that rearrangement.", "In HSE06's charge +1 the stack's own anions have bonded to each other (O97–O242), which takes two holes. A level that makes such a bond may be the stack's own, and the search reaches it beside only some defects.", "A cell of twice the area moves HSE06's energy of charge +1 by +0.18 eV, so the values aren't converged to better than that.", "The defect may have further levels in its own layer's wider gap, since a charge whose orbital lies in the bands of amorphous In₃GaZn₂O₈ can't be kept on it here."], "conventions": "Edges, levels and orbitals count from each functional's own valence edge of amorphous In₃GaZn₂O₈, where that layer comes nearest to the defect. A formation energy has the Fermi level there, and exchanges atoms with α-Ga and hcp Hf. A solid element has its r²SCAN structure, a dense k-mesh, and no spin unless it's Cr, Mn, Fe, Co or Ni. A hybrid's energy for a metal is a doubtful zero, as the program often warned there of an unstable state, and its search lowered Co and Ni by 0.1 to 0.3 eV an atom. Atoms keep their numbers in the clean stack. The near atoms' places count from the defect's centre, with z across the layers. Each is at its periodic image nearest that, so a bond may cross the cell's edge. An IAO charge is an atom's charge in our DFT code's intrinsic atomic orbitals. A distortion includes any shift of whole layers against each other, which so small a cell can exaggerate.", "the_site_in_the_clean_stack_in_HSE06": {"atoms": [{"atom": "Hf178", "bonds_angstrom": ["O 2.009", "O 2.047", "O 2.063", "O 2.148", "O 2.224", "O 2.228", "O 2.534", "O 2.799"], "iao_charge": 1.48}]}, "band_edges_eV": {"HSE06": {"amorphous In₃GaZn₂O₈": {"valence": 0.0, "conduction": 2.26}, "amorphous HfO₂": {"valence": -0.43, "conduction": 5.12}}, "HISS": {"amorphous In₃GaZn₂O₈": {"valence": 0.0, "conduction": 3.19}, "amorphous HfO₂": {"valence": -0.48, "conduction": 5.88}}, "TASK": {"amorphous In₃GaZn₂O₈": {"valence": 0.0, "conduction": 2.07}, "amorphous HfO₂": {"valence": -0.61, "conduction": 4.71}}, "r²SCAN": {"amorphous In₃GaZn₂O₈": {"valence": 0.0, "conduction": 1.18}, "amorphous HfO₂": {"valence": -0.53, "conduction": 3.91}}}, "lowest held charges as the Fermi level rises through the gap of amorphous In₃GaZn₂O₈": {"HSE06": ["+1", "−1"], "HISS": ["+1", "−1"], "TASK": ["+1", "−1"], "r²SCAN": ["+1", "−1"]}, "charge_transition_levels": [{"charges": "+1/0", "eV": {"HSE06": 1.9, "HISS": 2.57, "TASK": 0.5, "r²SCAN": 0.67}, "against amorphous In₃GaZn₂O₈": {"in the gap": ["HSE06", "HISS", "TASK", "r²SCAN"]}, "in_HSE06": {"both_charges_can_be_the_lowest": false, "mass_weighted_distortion_angstrom_root_u": 12.9, "note": "The two charges differ in their bonds, so the distortion and any relaxation energy include that rebonding, which may have a barrier.", "from the edges of amorphous In₃GaZn₂O₈, eV": {"over_valence": 1.9, "under_conduction": 0.36}, "from the edges of amorphous HfO₂, eV": {"over_valence": 2.34, "under_conduction": 3.22}, "eV in a cell of twice the area": 1.74}}, {"charges": "+1/−1", "eV": {"HSE06": 1.38, "HISS": 1.91, "TASK": 0.22, "r²SCAN": 0.4}, "against amorphous In₃GaZn₂O₈": {"in the gap": ["HSE06", "HISS", "TASK", "r²SCAN"]}, "in_HSE06": {"both_charges_can_be_the_lowest": true, "mass_weighted_distortion_angstrom_root_u": 12.9, "note": "The two charges differ in their bonds, so the distortion and any relaxation energy include that rebonding, which may have a barrier.", "from the edges of amorphous In₃GaZn₂O₈, eV": {"over_valence": 1.38, "under_conduction": 0.89}, "from the edges of amorphous HfO₂, eV": {"over_valence": 1.81, "under_conduction": 3.74}, "eV in a cell of twice the area": 1.26}}, {"charges": "0/−1", "eV": {"HSE06": 0.85, "HISS": 1.24, "TASK": -0.06, "r²SCAN": 0.12}, "against amorphous In₃GaZn₂O₈": {"in the gap": ["HSE06", "HISS", "r²SCAN"], "under the valence edge": ["TASK"]}, "in_HSE06": {"both_charges_can_be_the_lowest": false, "mass_weighted_distortion_angstrom_root_u": 5.3, "from the edges of amorphous In₃GaZn₂O₈, eV": {"over_valence": 0.85, "under_conduction": 1.41}, "from the edges of amorphous HfO₂, eV": {"over_valence": 1.29, "under_conduction": 4.27}, "at the fixed atoms of charge 0": {"vertical_level_eV": 2.52, "relaxation_energy_eV": 1.67}, "at the fixed atoms of charge −1": {"vertical_level_eV": -0.33, "relaxation_energy_eV": 1.18}, "eV in a cell of twice the area": 0.78}}], "U = E(q+1) + E(q−1) − 2E(q), in eV, by q": {"0": {"HSE06": -1.05, "HISS": -1.32, "TASK": -0.56, "r²SCAN": -0.54}}, "charge_states": [{"charge": "+1", "formation_energy_eV": {"HSE06": 5.41, "HISS": 5.25, "r²SCAN": 6.56}, "in_HSE06": {"net_spin_moment_mu_B": 0, "atoms": [{"atom": "Ga261", "bonds_angstrom": {"O88": 1.835, "O137": 1.884, "O113": 1.924, "O97": 2.005, "O193": 2.271}, "iao_charge": 1.0}, {"atom": "Ga20", "bonds_angstrom": {"O218": 1.871, "O197": 1.92, "O83": 1.937, "O112": 1.959, "O227": 1.99}, "iao_charge": 1.03, "iao_charge_in_the_clean_stack": 1.03}, {"atom": "O82", "bonds_angstrom": {"Zn58": 1.981, "Zn60": 2.07, "In21": 2.088, "In15": 2.183}, "bond_angles_degrees": [93.8, 94.0, 97.2, 99.8, 140.1, 142.8], "iao_charge": -1.05, "iao_charge_in_the_clean_stack": -0.92}, {"atom": "Zn42", "bonds_angstrom": {"O235": 1.923, "O249": 1.995, "O260": 2.002, "O112": 2.092}, "bond_angles_degrees": [91.3, 99.8, 114.9, 114.9, 115.1, 121.9], "iao_charge": 1.52, "iao_charge_in_the_clean_stack": 1.53}, {"atom": "O218", "bonds_angstrom": {"Ga20": 1.871, "In15": 2.045, "In9": 2.341}, "bond_angles_degrees": [102.1, 122.9, 126.8], "iao_charge": -0.84, "iao_charge_in_the_clean_stack": -0.91}, {"atom": "Zn60", "bonds_angstrom": {"O72": 1.907, "O259": 1.998, "O109": 2.023, "O82": 2.07}, "bond_angles_degrees": [84.7, 88.3, 92.8, 116.5, 124.1, 137.1], "iao_charge": 1.52, "iao_charge_in_the_clean_stack": 1.52}, {"atom": "O242", "bonds_angstrom": {"O97": 1.439, "Hf172": 2.16, "Hf163": 2.356, "Hf179": 2.549}, "bond_angles_degrees": [98.0, 100.4, 102.6, 114.9, 118.6, 118.9], "iao_charge": -0.42, "iao_charge_in_the_clean_stack": -0.89}, {"atom": "O97", "bonds_angstrom": {"O242": 1.439, "Ga261": 2.005, "Hf144": 2.527, "Hf147": 2.597}, "bond_angles_degrees": [83.6, 91.1, 102.3, 104.5, 114.6, 142.8], "iao_charge": -0.44, "iao_charge_in_the_clean_stack": -0.77}], "new_bonds_angstrom": {"Zn60–O82": 2.07, "O88–Ga261": 1.84, "O97–Hf144": 2.53, "O97–Hf147": 2.6, "O97–O242": 1.44, "O97–Ga261": 2.0, "O113–Ga261": 1.92, "O137–Ga261": 1.88, "Hf163–O242": 2.36, "Hf172–O242": 2.16, "Hf179–O242": 2.55, "O193–Ga261": 2.27}, "broken_bonds_angstrom": {"Ga20–O82": 3.26, "Zn42–O218": 2.94, "Zn60–O242": 4.94, "O97–Hf163": 3.24, "O97–Hf172": 3.12, "O97–Hf179": 3.48, "Hf147–O242": 3.45}, "largest_move_of_a_host_atom_angstrom": {"within 5 Å": 2.5, "beyond": 1.05}, "included_correction_for_periodic_images_eV": -0.02, "near_atoms_angstrom": {"Ga261": [-0.24, 0.45, 0.13], "O97": [1.65, -0.18, -0.05], "O137": [-1.61, -0.84, 0.16], "O113": [-0.02, 0.9, -1.73], "O88": [-0.39, 0.94, 1.89], "O242": [2.26, 0.32, 1.15], "O193": [0.94, 2.39, 0.11], "O252": [0.23, -1.67, 2.04], "O117": [-2.13, 1.77, 0.14], "Hf144": [1.83, 1.74, -1.69], "Hf170": [-1.18, -2.73, 1.03], "Zn57": [-0.74, 3.1, -0.66], "Hf163": [1.0, -0.04, 3.11], "Hf174": [-3.31, 0.21, -0.44], "O72": [-0.86, -3.11, -0.94], "Zn51": [-1.08, 0.49, -3.29], "Zn60": [0.81, -3.36, -1.81], "Hf147": [3.21, -1.64, -1.52], "O259": [1.73, -1.97, -2.92], "Hf179": [2.6, 2.83, 1.4], "O109": [2.45, -3.41, -0.62], "Hf172": [4.22, -0.4, 1.71], "O82": [1.63, -4.7, -3.16], "In21": [-0.04, 5.04, -3.15], "Zn58": [2.6, -3.37, -4.27], "O227": [0.11, 4.0, -4.94], "In15": [3.05, 4.65, -3.23], "O249": [4.46, 2.11, -5.95], "O218": [2.92, 4.88, -5.26], "O112": [1.37, 3.27, -6.96], "O197": [-0.1, -4.65, -6.47], "Ga20": [1.28, 5.06, -6.15], "Zn42": [3.39, 2.93, -7.42], "O83": [2.29, -4.95, -7.48], "In9": [4.37, -4.91, -6.64], "O235": [2.9, 1.74, -8.84], "O260": [4.62, 4.42, -7.95]}}, "change of HSE06's formation energy in a cell of twice the area, eV": 0.18, "higher_forms_without_the_electronic_search": {"r²SCAN": [{"eV_higher": 0.08, "net_spin_moment_mu_B": 0, "new_bonds_angstrom": {"Zn57–O113": 2.16, "O88–O193": 1.49, "O88–Ga261": 1.97, "O113–Ga261": 2.01, "O137–Ga261": 1.89, "Hf144–O195": 2.43, "O242–Ga261": 1.81}, "broken_bonds_angstrom": {"In5–O195": 3.24, "Hf144–O193": 3.3}}, {"eV_higher": 0.46, "net_spin_moment_mu_B": 0, "new_bonds_angstrom": {"Zn60–O82": 2.11, "O88–Ga261": 1.84, "O97–O242": 1.48, "O97–Ga261": 2.1, "O113–Ga261": 1.92, "O117–Ga261": 2.21, "O137–Ga261": 1.9, "Hf172–O242": 2.16, "O193–Ga261": 2.14}, "broken_bonds_angstrom": {"Ga20–O82": 3.2, "Zn42–O218": 2.83, "Zn60–O242": 3.29, "O97–Hf179": 3.08, "Hf172–O201": 3.04}}, {"eV_higher": 0.63, "net_spin_moment_mu_B": 0, "new_bonds_angstrom": {"Zn60–O82": 2.09, "O88–Ga261": 1.86, "O97–O242": 1.46, "O97–Ga261": 1.93, "O113–Ga261": 1.93, "O117–Ga261": 2.23, "O137–Ga261": 1.9, "Hf144–O242": 2.61, "Hf172–O242": 2.21, "O193–Ga261": 2.2}, "broken_bonds_angstrom": {"Ga20–O82": 3.29, "Zn42–O218": 2.91, "Zn60–O242": 4.02, "O97–Hf172": 2.96, "O97–Hf179": 3.82}}]}}, {"charge": "0", "formation_energy_eV": {"HSE06": 7.31, "HISS": 7.81, "r²SCAN": 7.23}, "in_HSE06": {"net_spin_moment_mu_B": 1, "atoms": [{"atom": "Ga261", "bonds_angstrom": {"O242": 1.821, "O137": 1.871, "O88": 1.901, "O113": 1.948}, "bond_angles_degrees": [91.8, 94.8, 108.5, 112.1, 114.7, 134.1], "iao_charge": 1.01}, {"atom": "O88", "bonds_angstrom": {"Ga261": 1.901, "Hf163": 2.278, "Hf164": 2.385}, "bond_angles_degrees": [102.7, 126.2, 126.9], "iao_charge": -0.55, "iao_charge_in_the_clean_stack": -0.76}, {"atom": "O193", "bonds_angstrom": {"Zn57": 2.029, "Hf179": 2.173, "Hf144": 2.179}, "bond_angles_degrees": [93.8, 103.1, 153.0], "iao_charge": -0.8, "iao_charge_in_the_clean_stack": -0.89}], "new_bonds_angstrom": {"O88–Ga261": 1.9, "O113–Ga261": 1.95, "O137–Ga261": 1.87, "O242–Ga261": 1.82}, "largest_move_of_a_host_atom_angstrom": {"within 5 Å": 0.47, "beyond": 0.17}, "hirshfeld_spins": {"O88": 0.61, "O193": 0.31}, "hyperfine_couplings_MHz": [{"atom": "O88", "isotope": "O-17", "isotropic": -70.6, "principal_values": [-279.2, 32.9, 34.5]}, {"atom": "O193", "isotope": "O-17", "isotropic": -78.4, "principal_values": [-187.0, -24.3, -23.7]}, {"atom": "Ga261", "isotope": "Ga-69", "isotropic": -89.3, "principal_values": [-93.2, -88.0, -86.6]}, {"atom": "O252", "isotope": "O-17", "isotropic": -3.3, "principal_values": [-7.9, -1.0, -0.9]}], "localised_orbitals": [{"eV": 2.24, "spin": "down", "filling": 0.0, "share_on_the_near_atoms": 0.9, "largest_shares": {"O88": 0.56, "O193": 0.27}}], "included_correction_for_periodic_images_eV": 0.0, "near_atoms_angstrom": {"Ga261": [0.0, 0.0, 0.0], "O242": [1.27, -1.18, -0.57], "O137": [-1.67, -0.82, 0.23], "O88": [-0.23, 1.04, 1.57], "O113": [-0.03, 1.02, -1.66], "O193": [0.93, 2.4, 0.19], "O252": [0.14, -1.61, 2.1], "O97": [2.3, 0.5, 1.38], "O117": [-2.34, 1.88, 0.2], "Zn57": [-0.85, 2.93, -0.64], "Hf144": [1.82, 1.86, -1.72], "Hf170": [-1.27, -2.72, 1.12], "Hf163": [1.14, 0.0, 3.07], "Hf174": [-3.33, 0.25, -0.4], "Zn60": [0.67, -2.93, -1.53], "O72": [-1.04, -3.14, -0.82], "Zn51": [-1.08, 0.53, -3.27], "Hf164": [-2.08, 2.45, 2.1], "Hf179": [2.65, 2.76, 1.46]}}, "change of HSE06's formation energy in a cell of twice the area, eV": 0.02, "higher_forms_without_the_electronic_search": {"HSE06": [{"eV_higher": 0.13, "net_spin_moment_mu_B": 1, "new_bonds_angstrom": {"Zn60–O213": 2.19, "O88–Ga261": 1.86, "O113–Ga261": 2.0, "O137–Ga261": 1.91, "Hf144–O242": 2.57, "O193–Ga261": 2.18, "O242–Ga261": 1.92}, "broken_bonds_angstrom": {"Zn60–O242": 3.15}}], "r²SCAN": [{"eV_higher": 0.17, "net_spin_moment_mu_B": 1, "new_bonds_angstrom": {"Zn60–O213": 2.17, "O88–Ga261": 1.86, "O113–Ga261": 2.01, "O137–Ga261": 1.91, "Hf144–O242": 2.56, "O193–Ga261": 2.2, "O242–Ga261": 1.91}, "broken_bonds_angstrom": {"Zn60–O242": 3.15}}]}}, {"charge": "−1", "formation_energy_eV": {"HSE06": 8.16, "HISS": 9.06, "r²SCAN": 7.36}, "in_HSE06": {"net_spin_moment_mu_B": 0, "atoms": [{"atom": "Ga261", "bonds_angstrom": {"O242": 1.857, "O88": 1.888, "O137": 1.908, "O113": 1.987}, "bond_angles_degrees": [91.1, 91.6, 104.5, 105.3, 122.2, 137.6], "iao_charge": 1.0}], "new_bonds_angstrom": {"O88–Ga261": 1.89, "O113–Ga261": 1.99, "O137–Ga261": 1.91, "O242–Ga261": 1.86}, "largest_move_of_a_host_atom_angstrom": {"within 5 Å": 0.29, "beyond": 0.12}, "included_correction_for_periodic_images_eV": 0.07, "near_atoms_angstrom": {"Ga261": [0.03, 0.06, 0.09], "O242": [1.27, -1.18, -0.54], "O137": [-1.63, -0.88, 0.15], "O113": [0.0, 1.0, -1.66], "O88": [-0.36, 0.93, 1.71], "O97": [2.21, 0.49, 1.38], "O193": [1.03, 2.47, 0.04], "O252": [0.12, -1.67, 2.12], "O117": [-2.3, 1.85, 0.16], "Zn57": [-0.79, 2.92, -0.65], "Hf144": [1.86, 1.89, -1.74], "Hf163": [1.01, 0.0, 3.05], "Hf170": [-1.27, -2.76, 1.1], "Hf174": [-3.28, 0.22, -0.44], "Zn60": [0.68, -2.92, -1.48], "Zn51": [-1.03, 0.52, -3.25], "O72": [-1.02, -3.26, -0.83]}}, "change of HSE06's formation energy in a cell of twice the area, eV": -0.06, "higher_forms_without_the_electronic_search": {"r²SCAN": [{"eV_higher": 0.31, "net_spin_moment_mu_B": 0, "new_bonds_angstrom": {"In21–O109": 2.44, "O88–Ga261": 1.88, "O97–Ga261": 1.99, "O113–Ga261": 1.98, "O137–Ga261": 1.91, "Hf172–O242": 2.21, "O193–Ga261": 2.07}, "broken_bonds_angstrom": {"O109–Hf147": 3.64, "Hf172–O201": 3.36}}]}}], "to_add_to_HSE06's_formation_energies_eV": {"with Hf from amorphous HfO₂ that is in equilibrium with the element O": -10.39}, "charges_tried_and_not_held": {"r²SCAN": {"+3": "a hole lay in the stack's own filled states, wholly or in part", "+2": "a hole lay in the stack's own filled states, wholly or in part"}}, "agreement_of_the_functionals": {"formation_energies_of_one_sign": "3 of 3"}, "run_times": ["r²SCAN relaxation in our DFT code, 22 runs (260 atoms): 135 to 2,176 s each on 16 vCPUs (AMD EPYC, AMD EPYC 9755, Intel Xeon, Intel Xeon 6975P-C, Intel Xeon Platinum 8488C).", "search of the defect's forms with the learned potential PET-MAD, 2 runs (260 atoms): 210 to 271 s each on 16 vCPUs (AMD EPYC, Intel Xeon).", "r²SCAN single point with a search for lower states in our DFT code, 4 runs (260 atoms): 209 to 649 s each on 32 vCPUs (AMD EPYC, Intel Xeon).", "r²SCAN rough single points on the proposed forms in our DFT code, 6 runs (260 atoms): 122 to 605 s each on 16 vCPUs (AMD EPYC, Intel Xeon).", "relaxations with a learned potential, and not DFT, 6 runs (260 atoms): 7 to 17 s each on one shared H100.", "HSE06 relaxation in our DFT code (260 atoms): 35 s on one H200.", "HSE06 single point with a search for lower states in our DFT code (260 atoms): 1,199 s on 32 vCPUs (AMD EPYC).", "HSE06 relaxation in our DFT code, 5 runs (260 atoms): 314 to 2,020 s each on 32 vCPUs (AMD EPYC).", "HSE06 single point with a search for lower states in our DFT code, 6 runs (260 atoms): 63 to 518 s each on one H100.", "HISS single point with a search for lower states in our DFT code, 3 runs (260 atoms): 84 to 136 s each on one H100.", "HISS single point with a search for lower states in our DFT code (260 atoms): 1,479 s on 32 vCPUs (AMD EPYC).", "TASK single point with a search for lower states in our DFT code, 3 runs (260 atoms): 18 to 20 s each on one H100.", "TASK single point with a search for lower states in our DFT code (260 atoms): 177 s on 32 vCPUs (AMD EPYC).", "r²SCAN relaxation in our DFT code (260 atoms): 15 s on one H100.", "HSE06 relaxation in our DFT code, 4 runs (520 atoms): 41 to 131 s each on one H100."]}